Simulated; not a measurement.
{"formula": "MoPt6Au", "space_group": "P4/mmm", "property": "orbital make-up of the electronic states", "method": {"name": "r²SCAN, with Löwdin's projections of the states", "program": "our DFT code", "known_error": "In our tests on 61 crystals, our DFT code and VASP agreed within 0.05 eV on a centre and 1 point on a share nine times in ten, but another choice of orbitals often changes a share by 10 to 60% of itself, and typically moves a centre by 0.1 eV, or by 0.3 for an early metal's d and 0.7 for a metal's p."}, "notes": ["Our DFT code projects the states on free atoms' orbitals, made orthogonal by Löwdin's method, and our own script averages over energy, so counts and shares are approximate.", "A shell's centre is the mean energy of the middle 80% of its filled states, over all its element's atoms, and its marks are the means around their 10% and 90% points. Its count includes its share of the bonds, so a formally empty shell has one too.", "Energies are from the Fermi level, and states are counted down to −12 eV, or −17 for Mo 4d. A shell may have gaps between its marks, so its centre is a mean and needn't be a level. Weight in a distant band can pull a mark far out, and the centre too.", "Densities of states are of both spins, and are converged to about 5%, except beside narrow peaks and in dips. Those at the Fermi level are averaged over about 0.1 eV, so beside a steep edge they take in its tail.", "The rest of the states lies in shells that aren't named, such as most elements' outer s, or in no orbital, as between the atoms. Most metals' empty p shells aren't projected on, so their neighbours' counts and shares take in part of that weight.", "These states are calculated without spin–orbit coupling, which would split Au 5d and Pt 5d."], "caution": "The crystal's structure or ground state is in some doubt; see the notes after the results.", "values": {"filled_shells": {"Mo 4d": {"electrons_per_atom": 5.0, "centre_eV": -3.66, "lower_mark_eV": -6.7, "upper_mark_eV": -0.6}, "Pt 5d": {"electrons_per_atom": 8.9, "centre_eV": -3.59, "lower_mark_eV": -6.3, "upper_mark_eV": -1.0}, "Au 5d": {"electrons_per_atom": 9.7, "centre_eV": -4.35, "lower_mark_eV": -6.4, "upper_mark_eV": -1.6}}, "states_at_the_fermi_level_per_eV_per_atom": 0.85, "mean_states_per_eV_per_atom_in_ranges_from_the_fermi_level": {"−1.5 to 0 eV": 0.96, "−0.3 to 0 eV": 0.94, "0 to 0.3 eV": 0.71, "0 to 1.5 eV": 0.76}, "shares_at_the_fermi_level_percent": {"Pt 5d": 68, "Mo 4d": 20, "Au 5d": 5, "the rest": 7}, "states_at_the_fermi_level_per_eV_per_atom_of_its_element": {"Mo 4d": 1.35, "Pt 5d": 0.77, "Au 5d": 0.33}}, "structure": {"cell": {"a": 3.959, "c": 7.916}, "sites": [["Mo", "1a", 0, 0, 0], ["Pt", "1c", 0.5, 0.5, 0], ["Pt", "1d", 0.5, 0.5, 0.5], ["Pt", "4i", 0, 0.5, 0.2383], ["Au", "1b", 0, 0, 0.5]], "relaxed_in": "r²SCAN", "starting_structure": "a calculated one from the Alexandria database"}, "ground_state": {"method": "r²SCAN", "program": "our DFT code", "energy_above_hull_meV_per_atom": 27, "magnetic_order": "antiferromagnetic", "kind_of_order_is_decided_in_this_method": false}, "notes_on_the_results": {"notes": ["Within 1.5 eV of the Fermi level the density of states, per eV and atom and averaged over about 0.1 eV, is highest (1.21) at −1.40 eV. Within 1.5 eV of the Fermi level it is lowest (0.51) at +0.35 eV.", "The remaining notes are on the crystal's structure and ground state.", "The magnetic order is undecided, since the lowest states are too close to rank with confidence. DFT often gives a metal weak moments that the real one lacks, so this one's may not be real."]}, "run_times": {"this_property": ["Our DFT code, r²SCAN single point with density of states (16 atoms, 243 k-points, 1,445-point k-mesh for the density of states, spin-polarised): 53 s on 16 vCPUs (AMD EPYC)."]}}